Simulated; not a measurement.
{"formula": "CmTiO3", "space_group": "Pnma", "property": "magnetic ground state among collinear orders", "method": {"name": "r²SCAN+U (U = 1.4 eV on Ti)", "program": "dft", "known_error": "On oxides and halides with a U in our tests, it told rightly whether a magnet has a net moment or is an antiferromagnet in 158 of 184, missed measured ordered moments by 0.3 μB on average, and gave an order to 10 of 11 that really have none."}, "notes": ["The moments are spins alone, and a site's is that within a sphere whose radius is about 0.4 of its atom's shortest bond.", "The values with spin–orbit coupling rest on a further run, with no atom moved and the spins started along c. All the others leave it out.", "Nearly all the compounds of Cm from which the hull is built are copies of like elements' compounds, so a missing competing phase is likelier than usual.", "The fillings of the 5f orbitals in these states weren't compared, so some of the difference between them may not be a coupling of the spins.", "In our tests on oxides, the gap in r²SCAN with a U missed measured ones by 0.5 eV on average, and was about as often too wide as too narrow."], "caution": "Some of these results are doubtful; see the notes after them.", "values": {"magnetic_order": "ferrimagnetic", "kind_of_order_is_decided_in_this_method": true, "net_moment_μB_per_formula_unit": 6.0, "magnetisation_T": 1.15, "site_moments_μB": {"Cm": 6.34, "Ti": -0.65}, "with_spin_orbit": {"sizes_of_spin_moments_μB": {"Cm": 6.17, "Ti": 0.65}, "net_spin_moment_μB_per_formula_unit": 5.83}, "without_it_on_the_same_k_points": {"sizes_of_spin_moments_μB": {"Cm": 6.34, "Ti": 0.65}, "net_spin_moment_μB_per_formula_unit": 6.0}, "list_of_orders": [{"order": "the ground state's order (spins opposed in all of the Cm–Ti pairs at 3.17 Å, all at 3.29 Å, none of the Ti–Ti pairs at 3.89 Å, none at 3.97 Å and none of the Cm–Cm pairs at 5.21 Å)", "energy_meV_per_magnetic_atom": -58}, {"order": "spins opposed in 3/4 of the Cm–Ti pairs at 3.17 Å, 3/4 at 3.29 Å, none of the Ti–Ti pairs at 3.89 Å, none at 3.97 Å and half of the Cm–Cm pairs at 5.21 Å", "energy_meV_per_magnetic_atom": -47}, {"order": "spins opposed in all of the Cm–Ti pairs at 3.17 Å, half at 3.29 Å, none of the Ti–Ti pairs at 3.89 Å, half at 3.97 Å and half of the Cm–Cm pairs at 5.21 Å", "energy_meV_per_magnetic_atom": -45}, {"order": "spins opposed in half of the Cm–Ti pairs at 3.17 Å, half at 3.29 Å, all of the Ti–Ti pairs at 3.89 Å, all at 3.97 Å and all of the Cm–Cm pairs at 5.21 Å", "energy_meV_per_magnetic_atom": -30}, {"order": "parallel spins", "energy_meV_per_magnetic_atom": 0}]}, "structure": {"cell": {"a": 5.754, "b": 7.729, "c": 5.466}, "sites": [["Cm", "4c", 0.0705, 0.25, 0.4798], ["Ti", "4a", 0, 0, 0], ["O", "4c", 0.4743, 0.25, 0.6059], ["O", "8d", 0.1955, 0.5517, 0.6979]], "relaxed_in": "r²SCAN+U (U = 1.4 eV on Ti)", "starting_structure": "a guess, made by putting other elements into another crystal's structure, with its cell estimated from like compounds, by learned potentials and a fit to DFT's volumes"}, "ground_state": {"method": "r²SCAN+U", "program": "dft", "energy_above_hull_meV_per_atom": 0}, "notes_on_the_results": {"notes": ["By their coarse meshes of k-points, the list's energies can be several meV off.", "The lowest calculated mixture of competing phases rests on the fitted energy of Ti, with which that metal's compounds are usually off by 0.1 eV for each of its atoms, and seldom by over 0.3. Alloys and other metal-rich compounds of Ti are left out in r²SCAN+U, and one of them might lower the mixture.", "Spins are opposed in all of the Cm–Ti pairs at 3.14 Å and in all at 3.28 Å. The pairs that O bridges at over 140° are Ti–O–Ti at 3.86 Å (146°) and 3.97 Å (147°), all parallel; and Cm–O–Cm at 5.16 Å (157°), all parallel.", "This is the lowest state found from 37 collinear starts. The list's distances and energies, per Cm or Ti atom, are from rougher runs with fewer k-points, on the structure relaxed from parallel spins. With the two compared states relaxed and with the full k-points, this state lies 62 meV per Cm or Ti atom below parallel spins. The list leaves out further states, from −41 up.", "The electrons with a U may settle in several states, and this is the lowest that a search found in this cell."]}}